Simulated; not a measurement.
{"series": "Capture at the levels of Lu_Hf–Zr_Hf in monoclinic HfO₂", "what_changes": "the charge", "about": "These values are gathered from the members' own records, and the series may have further members that aren't given here. A pair of members is compared in the methods that have both. The methods disagree on it if two put it in opposite orders, each by more than any stated margin, and it's otherwise too close to tell if one is within that margin. Signs are counted likewise. A percentage is null where the mean size is within the margin. Agreement between methods doesn't show that they're right.", "quantities": [{"quantity": "the level above the valence band, in eV", "methods_and_checks": ["DFT, in supercells of 120 to 224 sites, with the screened hybrid HSE06, r²SCAN with 1/ε∞ of exact exchange (DD-r²SCAN), the middle-range hybrid HISS and plain r²SCAN. Each has its own band edges and its own curves, along the line between the two charges' minima. A small v is a vacancy. HSE06's levels passed their lab check, missing 55 measured ones, mostly in Si, Ge and GaN, by 0.13 eV on average (10% of the gap), while HISS's and r²SCAN's failed it. HSE06's differences within a host missed by 0.14 eV, nearly their own mean size, its only three in oxides were about 0.4 eV too shallow, and no gate oxide or silicon nitride was checked."], "members": [{"member": "(+1/0)", "note": "Its own record has further notes.", "HSE06": 0.26, "DD-r²SCAN": 0.71, "HISS": 0.74}, {"member": "(0/-1)", "note": "Its own record has further notes.", "HSE06": 0.5, "DD-r²SCAN": 0.99, "HISS": 1.02}], "agreement": {"margin": 0.03, "all methods": {"on_each_member's_sign": {"agree": 2, "disagree": 0}, "on_each_pair's_order": {"disagree": 0}}, "DD-r²SCAN against HSE06": {"on_each_member's_sign": {"agree": 2, "disagree": 0}, "on_each_pair's_order": {"disagree": 0}, "mean_difference": 0.47, "mean_absolute_difference_as_percent_of_the_mean_size": 123.7, "mean_absolute_difference_in_changes_between_members_as_percent_of_their_mean_size": 16.7}, "HISS against HSE06": {"on_each_member's_sign": {"agree": 2, "disagree": 0}, "on_each_pair's_order": {"disagree": 0}, "mean_difference": 0.5, "mean_absolute_difference_as_percent_of_the_mean_size": 131.6, "mean_absolute_difference_in_changes_between_members_as_percent_of_their_mean_size": 16.7}}}, {"quantity": "the mean of the two charges' relaxation energies, in eV", "methods_and_checks": ["DFT, in supercells of 120 to 224 sites, with the screened hybrid HSE06, r²SCAN with 1/ε∞ of exact exchange (DD-r²SCAN), the middle-range hybrid HISS and plain r²SCAN. Each has its own band edges and its own curves, along the line between the two charges' minima. A small v is a vacancy. These missed their lab check: 20 in HSE06, mostly in GaN, were too large by 0.17 eV on average (53% of their mean), as an offset and not a factor, though changes within a host were good to 28%."], "members": [{"member": "(+1/0)", "note": "Its own record has further notes. HSE06's, DD-r²SCAN's and HISS's rest on an extended curve.", "HSE06": 1.11, "DD-r²SCAN": 1.21, "HISS": 1.34}, {"member": "(0/-1)", "note": "Its own record has further notes. HSE06's, DD-r²SCAN's and HISS's rest on an extended curve.", "HSE06": 1.1, "DD-r²SCAN": 1.19, "HISS": 1.37}], "agreement": {"margin": 0.03, "all methods": {"on_each_member's_sign": {"agree": 2, "disagree": 0}, "on_each_pair's_order": {"agree": 0, "disagree": 0}}, "DD-r²SCAN against HSE06": {"on_each_member's_sign": {"agree": 2, "disagree": 0}, "on_each_pair's_order": {"agree": 0, "disagree": 0}, "mean_difference": 0.095, "mean_absolute_difference_as_percent_of_the_mean_size": 8.6, "mean_absolute_difference_in_changes_between_members_as_percent_of_their_mean_size": null}, "HISS against HSE06": {"on_each_member's_sign": {"agree": 2, "disagree": 0}, "on_each_pair's_order": {"agree": 0, "disagree": 0}, "mean_difference": 0.25, "mean_absolute_difference_as_percent_of_the_mean_size": 22.6, "mean_absolute_difference_in_changes_between_members_as_percent_of_their_mean_size": null}}}, {"quantity": "the classical barrier to capturing a hole, in eV, where the level is in the gap and the curves give one under 2.5", "methods_and_checks": ["DFT, in supercells of 120 to 224 sites, with the screened hybrid HSE06, r²SCAN with 1/ε∞ of exact exchange (DD-r²SCAN), the middle-range hybrid HISS and plain r²SCAN. Each has its own band edges and its own curves, along the line between the two charges' minima. A small v is a vacancy. These missed their lab check: half of 16 in HSE06 were 0.12 to 2.3 eV where the measured activation energy is under 0.09, so a high one doesn't show that the real capture is slow."], "members": [{"member": "(+1/0)", "note": "Its own record has further notes. HSE06's, DD-r²SCAN's and HISS's rest on an extended curve.", "DD-r²SCAN": 0.06, "HISS": 0.08}, {"member": "(0/-1)", "note": "Its own record has further notes. HSE06's, DD-r²SCAN's and HISS's rest on an extended curve.", "HSE06": 0.06, "DD-r²SCAN": 0.0, "HISS": 0.02}]}]}